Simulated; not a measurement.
{"formula": "Bi2O2ICl", "space_group": "P4mm", "property": "refractive index and optical absorption", "method": {"name": "r²SCAN with spin–orbit coupling, by independent particles, with the shift that would give HSE06's gap without the coupling, and without excitons, local fields or phonons", "program": "dft", "known_error": "In our tests it missed 15 measured gaps of compounds of Tl, Pb or Bi by 0.4 eV on average, mostly too low, and eight refractive indices were 4% too high."}, "notes": ["Each transition is smeared by 0.1 eV, which limits how well an onset is placed.", "Local fields would lower the index and the absorption most for light polarised perpendicular to its layers. In our tests on four layered semiconductors, that index less the one within the layers was 0.2 to 0.6 too high, so a large birefringence may be half the real one, and a small one many times too small or of the wrong sign.", "The remaining notes are on the crystal's structure and ground state.", "The gap in r²SCAN+rVV10 is typically 20 to 30% too narrow, by our tests.", "With spin–orbit coupling a gap in r²SCAN+rVV10 is usually too narrow, so it needn't be nearer the real one than the gap without."], "values": {"refractive_index_at_long_wavelengths": 2.6, "electronic_permittivity": 6.78, "refractive_index_at_589_nm": 2.84, "refractive_index_at_589_nm_by_polarisation": {"across c": 2.93, "along c": 2.64}, "birefringence_at_long_wavelengths": 0.222, "birefringence_at_589_nm": 0.289, "abbe_number": null, "onset_of_direct_absorption_at_1_per_μm_eV": 2.53, "onset_above_band_gap_eV": 0.62, "onset_of_direct_absorption_at_10_per_μm_eV": 3.05, "direct_absorption_at_589_nm_per_μm": 0, "efficiency_of_an_ideal_solar_cell_0.5_μm_thick_by_direct_absorption_percent": 9.6}, "structure": {"cell": {"a": 3.934, "c": 8.356}, "sites": [["Bi", "1a", 0, 0, 0], ["Bi", "1b", 0.5, 0.5, 0.2963], ["O", "2c", 0.5, 0, 0.1484], ["I", "1a", 0, 0, 0.5187], ["Cl", "1b", 0.5, 0.5, 0.8417]], "relaxed_in": "r²SCAN+rVV10", "starting_structure": "a calculated one, made by putting other elements into a structure from the Materials Project or the Crystallography Open Database and relaxing it with the learned potential PET-OMat"}, "ground_state": {"method": "r²SCAN+rVV10", "program": "dft", "energy_above_hull_meV_per_atom": 12, "magnetic_order": "none"}, "notes_on_the_results": {"notes": ["Every transition is moved up by 0.48 eV, which without the coupling would make the least direct gap 2.88 eV, as in HSE06. The coupling narrows r²SCAN's least direct gap by 0.67 eV, to 1.73 eV, which the shift makes 2.21 eV. It narrows r²SCAN's band gap by 0.44 eV, and the same change turns the 2.34 eV in HSE06 into 1.91 eV.", "Direct absorption that is under 1 per μm, but can still matter in a thick piece, begins at the least direct gap of 2.21 eV.", "Some polarisation reaches 1 per μm at 2.51 eV, and at 2.61 eV all of them do, a spread of 0.09 eV. By axis, it is first reached at 2.51 eV across c and 2.61 eV along c.", "Up to 9 eV, the mean ε₂, smoothed by 0.1 eV, has peaks of 9.6 at 5.1 eV and 7.5 at 7.0 eV.", "The mean index rises by 0.2559 from 656 to 486 nm, for an Abbe number of 7.2, which doesn't count, since the crystal absorbs at or near those wavelengths.", "Sunlight (AM1.5G) offers 16.8 mA/cm² above the band gap of 1.91 eV, of which a film 500 nm thick on a mirror, with no reflection at its front, absorbs 6.6 by direct transitions. With only the radiative loss of a perfect absorber with that gap, a film's efficiency would be 9.6%.", "Without the coupling, by the same functional and shift, absorption would reach 1 per μm at 3.10 eV, which is 0.76 eV above its band gap of 2.34 eV; the spread between polarisations would be 0.24 eV; the index at 589 nm would be 2.64; a film's efficiency would be 3.0%."]}, "run_times": {"this_property": ["r²SCAN single point, 2 runs (6 atoms): 9 s (64 k-points) and 18 s (294 k-points) on 4 vCPUs (Intel Xeon).", "r²SCAN single point with band energies, 2 runs (6 atoms, 64 k-points): 12 s (bands at 65 k-points) and 14 s (bands at 14 k-points) on 4 vCPUs (Intel Xeon).", "HSE06 single point (6 atoms, 64 k-points): 11 s on 16 vCPUs (AMD EPYC).", "r²SCAN+SOC single point with band energies (6 atoms, 64 k-points, with a search for the band edges over many further k-points): 8 s on 16 vCPUs (Intel Xeon).", "r²SCAN+SOC single point with independent-particle optics (6 atoms, 144 k-points, 18,000-point k-mesh for the optics, 118 bands): 9.2 min on 16 vCPUs (Intel Xeon).", "r²SCAN single point with independent-particle optics (6 atoms, 144 k-points, 18,000-point k-mesh for the optics, 59 bands): 97 s on 16 vCPUs (Intel Xeon).", "r²SCAN single point with independent-particle optics (6 atoms, 128 k-points, 59 bands, k·p interpolation between the k-points): 27 s on 4 vCPUs (Intel Xeon).", "Together these used 3.1 vCPU-hours."]}}